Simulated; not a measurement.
{"formula": "CrMnAs2", "space_group": "Pmma", "property": "Bader charges", "method": {"name": "r²SCAN, with Bader's analysis of the density", "program": "our DFT code", "known_error": "In our tests on over 100 crystals, our DFT code's and VASP's mean charges of an element differed by 0.01 e in the median, and by about 0.3 e at most, in perchlorates, where our DFT code's match a calculation with all the electrons."}, "notes": ["A Bader charge is not an oxidation state: in a salt it's usually smaller, and in an alloy it also counts how the atoms share the space.", "Our own script averages the atoms' charges, and gives any maximum of the density on a bond between two like atoms of a non-metal or metalloid to those atoms.", "Electrons between the atoms, as in an electride, count as an atom's unless the density has a maximum there.", "The remaining notes are on the crystal's structure and ground state.", "r²SCAN puts the magnetic metals Cr, Fe and Co too low in energy beside many of their compounds, so one that has been made can seem unstable, most of all where that element is among its competing phases.", "r²SCAN can give a metal moments that are too large, or that the real one lacks, and can choose the wrong order."], "values": {"mean_charges_e": {"Cr": 0.98, "Mn": 0.93, "As": -0.96}, "mean_basin_volumes_Å3": {"Cr": 11.4, "Mn": 11.6, "As": 23.2}}, "structure": {"cell": {"a": 5.902, "b": 3.69, "c": 6.371}, "sites": [["Cr", "2a", 0, 0, 0], ["Mn", "2d", 0, 0.5, 0.5], ["As", "2e", 0.25, 0, 0.331], ["As", "2f", 0.25, 0.5, 0.835]], "relaxed_in": "r²SCAN", "starting_structure": "a calculated one from the Open Quantum Materials Database"}, "ground_state": {"method": "r²SCAN", "program": "our DFT code", "energy_above_hull_meV_per_atom": 18, "magnetic_order": "ferromagnetic"}, "notes_on_the_results": {"notes": ["The remaining notes are on the crystal's structure and ground state.", "The crystal's relaxation began in space group Pmc2_1 with 8 atoms in the primitive cell, and ended within 0.03 Å of the higher symmetry of space group Pmma.", "The crystal lies 18 meV per atom above another structure of this formula, one from OQMD in space group Pnnm."]}, "run_times": {"this_property": ["Our DFT code, r²SCAN single point with Bader charges (8 atoms, 648 k-points, spin-polarised): 40 s on 16 vCPUs (AMD EPYC)."]}}